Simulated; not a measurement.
{"formula": "Pt3Ag", "space_group": "Cmmm", "property": "electric field gradients and quadrupole couplings", "method": {"name": "r²SCAN", "program": "dft", "known_error": "These runs use's own PAW data, which differ from the ground state's."}, "notes": ["The gradients are for atoms at rest. Vzz is the tensor's principal value of largest size. A site's number counts its element's sites in the structure's order.", "Spin–orbit coupling is left out, which can move the gradients at and beside Pt. In our tests it moved some heavy elements' by next to nothing, and Bi's in Bi₂Se₃ by over half."], "caution": "Some of these results are doubtful; see the notes after them.", "structure": {"cell": {"a": 5.592, "b": 8.068, "c": 2.766}, "sites": [["Pt", "2a", 0, 0, 0], ["Pt", "4f", 0.25, 0.25, 0.5], ["Ag", "2b", 0.5, 0, 0]], "relaxed_in": "r²SCAN", "starting_structure": "a calculated one from the Alexandria database"}, "values": {"sites": {"Pt1": {"Vzz_1e21_V_per_m2": -1.48, "asymmetry": 0.06, "Vzz_axis": "along a (towards a neighbouring Ag)"}, "Pt2": {"Vzz_1e21_V_per_m2": -4.48, "asymmetry": 0.69, "Vzz_axis": "at 90° to its shortest bond (to Pt)"}, "Ag": {"Vzz_1e21_V_per_m2": 3.38, "asymmetry": 0.33}}}, "ground_state": {"method": "r²SCAN", "program": "dft", "energy_above_hull_meV_per_atom": 6, "magnetic_order": "none"}, "notes_on_the_results": {"notes": ["By Löwdin's projections in the DFT code, Pt1's d orbitals hold 8.96 electrons, and dxy + dx²−y² − (dxz + dyz)/2 − dz² is −0.13, with z along the axis of Vzz; Pt2's d orbitals hold 9.04 electrons, and dxy + dx²−y² − (dxz + dyz)/2 − dz² is −0.20, with z along the axis of Vzz. These counts move charge from anions to cations, so they compare only between sites with like neighbours, and to about 0.03 electron. A positive imbalance makes Vzz more positive, but uneven p orbitals, which aren't counted, often outweigh it.", "The gradient at Pt1 and Pt2 is what is left of large parts that cancel.", "At Ag, a coarser mesh of k-points may change the gradient by up to a quarter, or by 0.04 × 10²¹ V/m² where it is small.", "We haven't compared a gradient at Pt1 and Pt2 with measurement, so the known error doesn't cover it."]}, "run_times": {"this_property": ["r²SCAN single point with electric field gradients (4 atoms, 16,000 k-points): 21 s on 16 vCPUs (Intel Xeon).", "r²SCAN single point with electric field gradients on a coarser k-mesh as a check (4 atoms, 6,000 k-points): 93 s on 4 vCPUs (Intel Xeon).", "r²SCAN single point (4 atoms, 3,264 k-points): 67 s on 4 vCPUs (Intel Xeon).", "Together these used 16 vCPU-minutes."]}}